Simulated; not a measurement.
{"formula": "Cs3SnCl7", "space_group": "P4/mbm", "property": "electric field gradients and quadrupole couplings", "method": {"name": "r²SCAN+rVV10", "program": "dft", "known_error": "In our tests on 74 crystals, 83 quadrupole couplings of various elements lay typically 10% from the measured ones, and within 25% four times in five, though small ones can be far off."}, "notes": ["The gradients are for atoms at rest. Vzz is the tensor's principal value of largest size. A coupling is the size of eQVzz/h, for the isotope's tabulated quadrupole moment Q (Stone, IAEA, INDC(NDS)-0833, 2021). A site's number counts its element's sites in the structure's order.", "Spin–orbit coupling is left out, which can move the gradients at and beside Sn. In our tests it moved some heavy elements' by next to nothing, and Bi's in Bi₂Se₃ by over half.", "The remaining notes are on the crystal's structure and ground state.", "The gap of a halide in r²SCAN+rVV10 is typically 25 to 35% too narrow, by our tests."], "caution": "Some of these results are doubtful; see the notes after them.", "structure": {"cell": {"a": 10.014, "c": 7.246}, "sites": [["Cs", "2a", 0, 0, 0], ["Cs", "4h", 0.1774, 0.6774, 0.5], ["Sn", "2d", 0, 0.5, 0], ["Cl", "2b", 0, 0, 0.5], ["Cl", "4g", 0.1713, 0.6713, 0], ["Cl", "8k", 0.3792, 0.8792, 0.2414]], "relaxed_in": "r²SCAN+rVV10", "starting_structure": "a calculated one from the Alexandria database"}, "values": {"sites": {"Cs1": {"Vzz_1e21_V_per_m2": -4.74, "asymmetry": 0.0, "isotope": "133Cs", "quadrupole_coupling_size_MHz": 0.393, "highest_NQR_line_MHz": 0.084}, "Cs2": {"Vzz_1e21_V_per_m2": -1.12, "asymmetry": 0.84, "isotope": "133Cs", "quadrupole_coupling_size_MHz": 0.093, "highest_NQR_line_MHz": 0.018}, "Sn": {"Vzz_1e21_V_per_m2": -2.68, "asymmetry": 0.37}, "Cl1": {"Vzz_1e21_V_per_m2": 0.27, "asymmetry": 0.0, "Vzz_axis": "along c (towards a neighbouring Cs)", "isotope": "35Cl", "quadrupole_coupling_size_MHz": 0.542, "highest_NQR_line_MHz": 0.271}, "Cl2": {"Vzz_1e21_V_per_m2": 16.6, "asymmetry": 0.05, "Vzz_axis": "at right angles to c (towards a neighbouring Sn)", "isotope": "35Cl", "quadrupole_coupling_size_MHz": 32.8, "highest_NQR_line_MHz": 16.4}, "Cl3": {"Vzz_1e21_V_per_m2": 16.5, "asymmetry": 0.07, "Vzz_axis": "towards a neighbouring Sn", "isotope": "35Cl", "quadrupole_coupling_size_MHz": 32.6, "highest_NQR_line_MHz": 16.3}}}, "ground_state": {"method": "r²SCAN+rVV10", "program": "dft", "energy_above_hull_meV_per_atom": 41, "magnetic_order": "none"}, "notes_on_the_results": {"notes": ["By Löwdin's projections, Cl1's p orbital along the axis of Vzz holds 1.85 electrons, and the two across it 1.86 each on average; Cl2's p orbital along the axis of Vzz holds 1.60 electrons, and the two across it 1.89 each on average; Cl3's p orbital along the axis of Vzz holds 1.61 electrons, and the two across it 1.90 each on average. These counts move charge from anions to cations, so they compare only between sites with like neighbours, and to about 0.03 electron. In our tests such counts followed large changes of a gradient, but not always those of about 10%.", "Where the asymmetry is near 1, Vzz's sign and axis say little."]}, "run_times": {"this_property": ["r²SCAN+rVV10 single point with electric field gradients (22 atoms, 54 k-points): 14 s on 16 vCPUs (Intel Xeon).", "r²SCAN+rVV10 single point (22 atoms, 54 k-points): 16 s on 16 vCPUs (AMD EPYC).", "Together these used 8.0 vCPU-minutes."]}}